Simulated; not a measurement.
{"material": "amorphous Ga₀.₆Ti₀.₄O₁.₇ on GaN", "family": "amorphous insulators on GaN and silicon carbide", "design": {"channel": "GaN", "host": "Ga", "guest": "Ti", "share": 0.4, "nitrogen": 0}, "what": "one cell of amorphous Ga₀.₆Ti₀.₄O₁.₇", "formula": "Ga26Ti17O73", "method": "Quenched from the melt with the learned potential PET-MAD, which also gave the vibrations, and relaxed with its cell in r²SCAN (our DFT code). The gap with vibrations is from one snapshot, so its difference from the gap at rest is noisy. A gap is at Γ. It passes over one filled level for every 20 anions, and up to as many empty ones that are spread over fewer than ten atoms. The optical permittivity is from r²SCAN in VASP.", "check_against_measurements": {"summary": "Barriers for holes were compared with 18 photoemission values from three groups, mostly of simple oxides on GaN. A change of insulator within one group's values was 0.63 eV off, against 1.03 eV for predicting no change, but among the metal oxides alone it was hardly better than predicting no change. Barriers for electrons failed the same check (1.6 eV off, no better than no change), and oxynitrides, the interface's own dipole and the other properties are unchecked.", "properties": {"barrier for holes": {"bar": "missed, with an error in a change of 0.63 eV, where 0.5 was allowed and predicting no change gives 1.03", "least_change_taken_as_resolved": "0.65 eV"}}, "failed": {"barrier for electrons": "an error in a change of 1.63 eV, against a bar of 0.50 and 1.60 for predicting no change"}}, "known_limit": "Against 12 measured cases on GaN and SiC, ten of this method's conduction edges were within about 0.8 eV, as often high as low. MgO's was about 3 eV too low, and that of an oxide of Al and Ti 1.5 eV too high. So a change in the barrier for electrons between insulators was no better than predicting none.", "caveats": ["By our own rule, a cell is partly crystallised if its cations' strongest Bragg peak is over half a perfect crystal's. Glassy ones have 0.15 to 0.4 of it, and some lie between.", "The hybrid's gaps of these glasses can miss those of real films by about 2 eV either way. Silica's is 9.9 eV against a measured 8.9 (Afanas'ev and Stesmans, 2000), and MgO's barriers on GaN are 2.3 eV for holes and 0.1 for electrons, against a measured 1.2 and 2.8 (Supardan and colleagues, 2019)."], "quench_ps": 14.7, "partly_crystallised": false, "density_g_cm3": 4.148, "optical_permittivity_zz": 3.781, "gap_ev": {"r2scan": 3.443, "hse06": 4.675, "dielectric_dependent_pbe0": 5.589, "dielectric_dependent_pbe0_with_vibrations": 5.636}, "cations": {"Ga": {"anions_around": 4.385, "median_bond_angstrom": 1.873}, "Ti": {"anions_around": 5.294, "median_bond_angstrom": 1.932}}, "largest_force_left_ev_angstrom": 0.017, "structure_from_learned_potential": {"lattice_angstrom": [[11.491, 0.0, 0.0], [0.0, 11.491, 0.0], [0.0, 0.0, 11.491]], "sites_fractional": [["O", 0.2941, 0.0076, 0.1479], ["Ga", 0.4561, 0.2096, 0.8316], ["O", 0.2077, 0.2381, 0.7722], ["O", 0.5447, 0.5247, 0.4404], ["Ga", 0.2296, 0.568, 0.8316], ["O", 0.6641, 0.9467, 0.957], ["Ti", 0.1612, 0.5459, 0.5577], ["Ti", 0.8973, 0.0, 0.2088], ["Ti", 0.6605, 0.4258, 0.5184], ["O", 0.6258, 0.4481, 0.6621], ["O", 0.4941, 0.0772, 0.0728], ["Ga", 0.7087, 0.3906, 0.9656], ["O", 0.4791, 0.5589, 0.0474], ["Ti", 0.8206, 0.2307, 0.1689], ["O", 0.878, 0.5775, 0.744], ["Ti", 0.2053, 0.3331, 0.8986], ["Ga", 0.0795, 0.0358, 0.51], ["Ga", 0.2003, 0.6595, 0.2623], ["O", 0.3544, 0.61, 0.2423], ["Ti", 0.2293, 0.0408, 0.7996], ["O", 0.0895, 0.2821, 0.9857], ["O", 0.3451, 0.4553, 0.8496], ["O", 0.4376, 0.7869, 0.089], ["O", 0.2035, 0.8407, 0.5424], ["O", 0.4447, 0.7187, 0.4303], ["Ti", 0.5957, 0.7463, 0.7599], ["O", 0.5579, 0.38, 0.9049], ["O", 0.2766, 0.6775, 0.9351], ["Ti", 0.4187, 0.407, 0.0138], ["O", 0.2092, 0.2281, 0.1733], ["O", 0.1232, 0.5028, 0.2297], ["Ti", 0.5273, 0.3102, 0.2901], ["O", 0.2238, 0.6351, 0.6882], ["O", 0.8702, 0.8752, 0.1019], ["O", 0.613, 0.9092, 0.7129], ["O", 0.9577, 0.4272, 0.4079], ["O", 0.906, 0.6243, 0.2351], ["Ga", 0.9543, 0.4363, 0.7796], ["Ti", 0.0966, 0.1432, 0.067], ["O", 0.7136, 0.2505, 0.0398], ["O", 0.0473, 0.1965, 0.5034], ["Ga", 0.1811, 0.9258, 0.2407], ["Ga", 0.3287, 0.0978, 0.4186], ["O", 0.5143, 0.9024, 0.264], ["Ga", 0.9443, 0.3207, 0.5249], ["Ga", 0.8709, 0.6334, 0.5941], ["Ti", 0.5449, 0.9749, 0.8304], ["O", 0.7769, 0.3013, 0.4984], ["O", 0.2872, 0.8177, 0.3001], ["O", 0.4536, 0.3094, 0.7077], ["O", 0.2237, 0.606, 0.4189], ["Ga", 0.8082, 0.9049, 0.4707], ["O", 0.89, 0.9098, 0.3337], ["O", 0.0209, 0.6095, 0.5503], ["Ga", 0.8093, 0.8512, 0.9494], ["Ga", 0.158, 0.2377, 0.6184], ["O", 0.6948, 0.0368, 0.4608], ["O", 0.7442, 0.0558, 0.1463], ["O", 0.5951, 0.1326, 0.8651], ["O", 0.5919, 0.6933, 0.6132], ["Ga", 0.3313, 0.8348, 0.4565], ["Ga", 0.6148, 0.5653, 0.151], ["O", 0.1351, 0.3969, 0.5838], ["Ga", 0.7465, 0.1755, 0.4044], ["Ga", 0.5677, 0.952, 0.4048], ["O", 0.353, 0.2526, 0.9485], ["O", 0.6626, 0.2246, 0.2765], ["O", 0.8495, 0.4342, 0.9035], ["O", 0.2435, 0.8898, 0.7977], ["O", 0.4195, 0.1594, 0.3036], ["O", 0.154, 0.0651, 0.9436], ["Ti", 0.3815, 0.538, 0.4015], ["O", 0.7526, 0.572, 0.4951], ["Ga", 0.2366, 0.3887, 0.2045], ["Ga", 0.3603, 0.1639, 0.1488], ["O", 0.4225, 0.9722, 0.476], ["O", 0.6015, 0.4327, 0.2368], ["O", 0.6674, 0.8255, 0.4311], ["O", 0.3489, 0.4755, 0.5487], ["O", 0.8732, 0.148, 0.3066], ["Ga", 0.82, 0.6001, 0.9044], ["O", 0.2663, 0.4323, 0.0512], ["Ga", 0.4066, 0.3247, 0.5557], ["Ga", 0.9536, 0.7365, 0.1327], ["O", 0.8668, 0.9391, 0.8303], ["Ga", 0.1849, 0.7925, 0.6889], ["O", 0.4519, 0.3043, 0.1347], ["Ga", 0.4548, 0.7413, 0.2539], ["O", 0.1036, 0.7685, 0.1911], ["O", 0.7233, 0.7293, 0.8569], ["O", 0.3964, 0.0598, 0.796], ["O", 0.1079, 0.4635, 0.8389], ["Ti", 0.6494, 0.0929, 0.0279], ["O", 0.9403, 0.3188, 0.6821], ["O", 0.714, 0.5414, 0.03], ["Ti", 0.9622, 0.4824, 0.2655], ["O", 0.0326, 0.7938, 0.7306], ["O", 0.9363, 0.98, 0.558], ["O", 0.3, 0.2097, 0.5299], ["O", 0.828, 0.7904, 0.5974], ["Ti", 0.6178, 0.6736, 0.4591], ["O", 0.1875, 0.0207, 0.3885], ["O", 0.8794, 0.374, 0.1804], ["Ga", 0.4375, 0.9397, 0.1303], ["O", 0.5049, 0.617, 0.8162], ["O", 0.15, 0.06, 0.6567], ["Ga", 0.5, 0.4579, 0.7701], ["O", 0.541, 0.3096, 0.4637], ["O", 0.9345, 0.1511, 0.0881], ["O", 0.6031, 0.675, 0.2616], ["Ti", 0.4267, 0.6911, 0.9556], ["O", 0.4836, 0.8248, 0.8668], ["O", 0.9126, 0.7068, 0.9779], ["Ti", 0.9205, 0.8865, 0.6962], ["O", 0.0598, 0.011, 0.1819], ["O", 0.3525, 0.3981, 0.3217]]}, "structure_after_r2scan": {"lattice_angstrom": [[11.273, 0.096, -0.119], [0.096, 11.665, 0.028], [-0.119, 0.028, 11.555]], "sites_fractional": [["O", 0.2944, 0.0088, 0.1525], ["Ga", 0.4538, 0.2088, 0.8264], ["O", 0.2053, 0.2354, 0.7725], ["O", 0.5489, 0.5274, 0.4388], ["Ga", 0.227, 0.5665, 0.8323], ["O", 0.6628, 0.9471, 0.9577], ["Ti", 0.1658, 0.5431, 0.5582], ["Ti", 0.8965, 0.9975, 0.2072], ["Ti", 0.6632, 0.429, 0.5203], ["O", 0.6235, 0.4499, 0.6622], ["O", 0.4922, 0.0763, 0.073], ["Ga", 0.7129, 0.3908, 0.9709], ["O", 0.4757, 0.5586, 0.0471], ["Ti", 0.8205, 0.229, 0.1715], ["O", 0.8761, 0.5819, 0.7494], ["Ti", 0.2036, 0.3309, 0.8969], ["Ga", 0.076, 0.0416, 0.5084], ["Ga", 0.1956, 0.6574, 0.2635], ["O", 0.3534, 0.6121, 0.2437], ["Ti", 0.2266, 0.0392, 0.7989], ["O", 0.0876, 0.279, 0.982], ["O", 0.345, 0.4546, 0.85], ["O", 0.4351, 0.7872, 0.0882], ["O", 0.2071, 0.8376, 0.5444], ["O", 0.4469, 0.7181, 0.4297], ["Ti", 0.5904, 0.7456, 0.7612], ["O", 0.5598, 0.3833, 0.907], ["O", 0.2726, 0.6768, 0.9331], ["Ti", 0.4205, 0.4048, 0.0139], ["O", 0.2082, 0.2287, 0.1724], ["O", 0.1213, 0.5023, 0.2257], ["Ti", 0.5275, 0.3124, 0.2897], ["O", 0.2288, 0.6323, 0.6886], ["O", 0.8663, 0.8738, 0.1022], ["O", 0.6106, 0.9063, 0.7152], ["O", 0.9605, 0.4324, 0.4053], ["O", 0.8992, 0.6225, 0.2332], ["Ga", 0.951, 0.4392, 0.7794], ["Ti", 0.0965, 0.1426, 0.0646], ["O", 0.71, 0.2503, 0.0415], ["O", 0.046, 0.2003, 0.5046], ["Ga", 0.1818, 0.9274, 0.2436], ["Ga", 0.3303, 0.097, 0.4221], ["O", 0.5154, 0.9007, 0.2619], ["Ga", 0.947, 0.3291, 0.5233], ["Ga", 0.8723, 0.6364, 0.6001], ["Ti", 0.5433, 0.9715, 0.8317], ["O", 0.7789, 0.3036, 0.4921], ["O", 0.287, 0.8183, 0.3027], ["O", 0.4547, 0.3112, 0.707], ["O", 0.2218, 0.6047, 0.4182], ["Ga", 0.8128, 0.9041, 0.4676], ["O", 0.8947, 0.9081, 0.3323], ["O", 0.0226, 0.6073, 0.5557], ["Ga", 0.8085, 0.8481, 0.9488], ["Ga", 0.1624, 0.2374, 0.6177], ["O", 0.6982, 0.0367, 0.4556], ["O", 0.7436, 0.0571, 0.1468], ["O", 0.5946, 0.1305, 0.8647], ["O", 0.5936, 0.6952, 0.6144], ["Ga", 0.334, 0.8346, 0.458], ["Ga", 0.6144, 0.5661, 0.1522], ["O", 0.1381, 0.3952, 0.5842], ["Ga", 0.7516, 0.1747, 0.4049], ["Ga", 0.5701, 0.9524, 0.4009], ["O", 0.3566, 0.2566, 0.9441], ["O", 0.6661, 0.2273, 0.2766], ["O", 0.8503, 0.4352, 0.9045], ["O", 0.2441, 0.8903, 0.7961], ["O", 0.4225, 0.1595, 0.3101], ["O", 0.153, 0.0647, 0.942], ["Ti", 0.383, 0.5374, 0.3981], ["O", 0.7556, 0.5722, 0.5002], ["Ga", 0.2345, 0.3871, 0.2], ["Ga", 0.3618, 0.1605, 0.157], ["O", 0.4251, 0.97, 0.4746], ["O", 0.597, 0.434, 0.2349], ["O", 0.6701, 0.8251, 0.4314], ["O", 0.3514, 0.4759, 0.5453], ["O", 0.8781, 0.144, 0.3066], ["Ga", 0.8181, 0.5993, 0.9087], ["O", 0.2641, 0.4298, 0.0481], ["Ga", 0.4091, 0.326, 0.5544], ["Ga", 0.9491, 0.7353, 0.1355], ["O", 0.8646, 0.9327, 0.8291], ["Ga", 0.1897, 0.789, 0.6893], ["O", 0.449, 0.2997, 0.1361], ["Ga", 0.4533, 0.7432, 0.2536], ["O", 0.0997, 0.7669, 0.1937], ["O", 0.7181, 0.7285, 0.8616], ["O", 0.3945, 0.0609, 0.7951], ["O", 0.1066, 0.4627, 0.8391], ["Ti", 0.6476, 0.0949, 0.0249], ["O", 0.9328, 0.3288, 0.6784], ["O", 0.7153, 0.5399, 0.0332], ["Ti", 0.9592, 0.4821, 0.262], ["O", 0.0358, 0.7919, 0.7326], ["O", 0.9358, 0.9815, 0.5575], ["O", 0.3048, 0.2093, 0.531], ["O", 0.8327, 0.7922, 0.5965], ["Ti", 0.6194, 0.6758, 0.4614], ["O", 0.1865, 0.0227, 0.3904], ["O", 0.8781, 0.3713, 0.1802], ["Ga", 0.4389, 0.9383, 0.1266], ["O", 0.5003, 0.618, 0.8167], ["O", 0.1518, 0.0607, 0.6538], ["Ga", 0.4993, 0.4587, 0.7714], ["O", 0.5424, 0.315, 0.4623], ["O", 0.933, 0.152, 0.0862], ["O", 0.6042, 0.6747, 0.2608], ["Ti", 0.4252, 0.6903, 0.956], ["O", 0.4804, 0.8247, 0.8673], ["O", 0.912, 0.7051, 0.9808], ["Ti", 0.923, 0.8873, 0.696], ["O", 0.0601, 0.0096, 0.178], ["O", 0.3519, 0.4, 0.3187]]}, "run_times": ["r²SCAN and HSE06 on the channel's crystal in our DFT code (4 atoms): 11 s on 16 vCPUs (Intel Xeon).", "melt, quench and vibrations of the glass with PET-MAD, 6 runs (116 atoms): 2,229 to 3,043 s each on 4 vCPUs (AMD EPYC).", "r²SCAN relaxation of the glass in our DFT code, 6 runs (116 atoms): 221 to 448 s each on 16 vCPUs (AMD EPYC).", "levels of the glass in our DFT code, once with HSE06 and twice with dielectric-dependent PBE0, 6 runs (116 atoms): 527 to 951 s each on 16 vCPUs (AMD EPYC, Intel Xeon).", "melt and quench of the insulator on the channel with PET-MAD, 10 runs (293 atoms): 1,078 to 2,551 s each on 16 vCPUs (AMD EPYC, Intel Xeon).", "r²SCAN relaxation of the stack in our DFT code, 10 runs (383 atoms): 368 to 882 s each on 16 vCPUs (AMD EPYC, Intel Xeon)."]}